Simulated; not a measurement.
{"formula": "BiGaSe3", "space_group": "Ama2", "property": "refractive index and optical absorption", "method": {"name": "r²SCAN with spin–orbit coupling, by independent particles, with the shift that would give HSE06's gap without the coupling, and without excitons, local fields or phonons", "program": "dft", "known_error": "In our tests it missed 15 measured gaps of compounds of Tl, Pb or Bi by 0.4 eV on average, mostly too low, and eight refractive indices were 4% too high."}, "notes": ["Each transition is smeared by 0.1 eV, which limits how well an onset is placed.", "Local fields would lower the index and the absorption most for light polarised perpendicular to its layers. In our tests on four layered semiconductors, that index less the one within the layers was 0.2 to 0.6 too high, so a large birefringence may be half the real one, and a small one many times too small or of the wrong sign.", "The remaining notes are on the crystal's structure and ground state.", "Without spin–orbit coupling, the gap in r²SCAN+rVV10 of a compound of Pb, Bi or Po can be far wider than the real one, as it is in PbTe and Bi₂Te₃.", "With spin–orbit coupling a gap in r²SCAN+rVV10 is usually too narrow, so it needn't be nearer the real one than the gap without."], "caution": "Some of these results are doubtful; see the notes after them.", "values": {"refractive_index_at_long_wavelengths": 3.12, "electronic_permittivity": 9.75, "refractive_index_at_589_nm": 4.11, "refractive_index_at_589_nm_by_polarisation": {"along a": 4.31, "along b": 4.09, "along c": 3.93}, "birefringence_at_long_wavelengths": 0.08, "birefringence_at_589_nm": 0.374, "abbe_number": null, "onset_of_direct_absorption_at_1_per_μm_eV": 1.78, "onset_above_band_gap_eV": 0.24, "onset_of_direct_absorption_at_10_per_μm_eV": 2.04, "direct_absorption_at_589_nm_per_μm": 14, "efficiency_of_an_ideal_solar_cell_0.5_μm_thick_by_direct_absorption_percent": 24.1}, "structure": {"cell": {"a": 4.016, "b": 22.256, "c": 6.473}, "sites": [["Bi", "4b", 0.25, 0.162, 0], ["Ga", "4b", 0.25, 0.3841, 0.0517], ["Se", "4b", 0.25, 0.0681, 0.7096], ["Se", "4b", 0.25, 0.2865, 0.2119], ["Se", "4b", 0.25, 0.4114, 0.6988]], "relaxed_in": "r²SCAN+rVV10", "starting_structure": "a calculated one from the Alexandria database"}, "ground_state": {"method": "r²SCAN+rVV10", "program": "dft", "energy_above_hull_meV_per_atom": 35, "magnetic_order": "none"}, "notes_on_the_results": {"notes": ["Every transition is moved up by 0.35 eV, which without the coupling would make the least direct gap 1.98 eV, as in HSE06. The coupling narrows r²SCAN's least direct gap by 0.34 eV, to 1.30 eV, which the shift makes 1.65 eV. It narrows r²SCAN's band gap by 0.35 eV, and the same change turns the 1.90 eV in HSE06 into 1.55 eV.", "The absorption at 589 nm is rough: near that height above the edge, a sum on this k-mesh without the coupling is up to 50% off the converged absorption. The absorption that is given below without the coupling is the converged one.", "Some polarisation reaches 1 per μm at 1.72 eV, and at 1.84 eV all of them do, a spread of 0.13 eV. By axis, it is first reached at 1.82 eV along a, 1.72 eV along b and 1.84 eV along c.", "Up to 9 eV, the mean ε₂, smoothed, has peaks of 12 at 3.1 eV and 11 at 4.8 eV.", "Light of 589 nm lies above the direct gap, so the index there is the real part of a complex one, which we haven't tested and which can change fast with the wavelength. The mean index doesn't rise from 656 nm to 486, where it is 3.92 and 3.76, so it has no Abbe number.", "Sunlight (AM1.5G) offers 27.4 mA/cm² above the band gap of 1.55 eV, of which a film 500 nm thick on a mirror, with no reflection at its front, absorbs 21.1. With only the radiative loss of a perfect absorber with that gap, a film's efficiency would be 24.1%.", "Without the coupling, by the same functional and shift, absorption would reach 1 per μm at 2.21 eV, which is 0.31 eV above its band gap of 1.90 eV; the spread between polarisations would be 0.33 eV; at 589 nm the absorption would be 0.64 per μm and the index 3.51; a film's efficiency would be 16.2%."]}, "run_times": {"this_property": ["r²SCAN single point, 2 runs (10 atoms): 8 s (36 k-points) and 46 s (144 k-points) on 4 vCPUs.", "r²SCAN single point with band energies, 2 runs (10 atoms, 36 k-points): 16 s (bands at 11 k-points) and 39 s (bands at 62 k-points) on 4 vCPUs (AMD EPYC).", "HSE06 single point with band energies (10 atoms, 36 k-points, bands at 3 k-points): 95 s on 16 vCPUs (AMD EPYC).", "r²SCAN+SOC single point with band energies (10 atoms, 36 k-points, with a search for the band edges): 3.1 min on 16 vCPUs (AMD EPYC).", "r²SCAN+SOC single point with independent-particle optics (10 atoms, 72 k-points, 576-point k-mesh for the optics, 104 empty bands): 11 min on 16 vCPUs (AMD EPYC).", "r²SCAN single point with independent-particle optics (10 atoms, 72 k-points, 576-point k-mesh for the optics, 52 empty bands): 62 s on 16 vCPUs (AMD EPYC).", "r²SCAN single point with independent-particle optics (10 atoms, 60 k-points, 52 empty bands): 4.3 min on 4 vCPUs (AMD EPYC).", "Together these used 4.9 vCPU-hours."]}}